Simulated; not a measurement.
{"formula": "Na2NiSi4O10", "space_group": "P-1", "property": "electric field gradients and quadrupole couplings", "method": {"name": "r²SCAN+U (U = 2.4 eV on Ni)", "program": "our DFT code", "known_error": "In our tests on 74 crystals, none a known magnet or with a U, 83 quadrupole couplings lay typically 10% from the measured ones, but small ones can be far off, and in four salts with nearly degenerate d orbitals Fe's Mössbauer splittings were mostly 1.6 to 3 times too large."}, "notes": ["The gradients are for atoms at rest. Vzz is the tensor's principal value of largest size. A coupling is the size of eQVzz/h, for the isotope's tabulated quadrupole moment Q (Stone, IAEA, INDC(NDS)-0833, 2021). A site's number counts its element's sites in the structure's order.", "The gradient at Ni is less sure than the known error says. In our repeats of gradients over 0.3 × 10²¹ V/m² that passed our other checks, our DFT code's and VASP's sizes differed by over a quarter at 17 of 48 sites of Ni and 12 of 44 of Ir, against 4% of all others.", "The gradients are those of the magnetic state, whose order, uneven filling of the orbitals or slight distortion can give a site a gradient or an asymmetry that the structure's symmetry forbids. Where it makes a site's atoms differ, the largest is given. An NQR line leaves out the hyperfine field of that order, which would split it.", "The remaining notes are on the crystal's structure and ground state.", "In our tests on oxides of divalent Mn or Ni, the gap in r²SCAN with a U was mostly too narrow, by up to 1.8 eV.", "r²SCAN+U can choose the wrong magnetic order, or give one to a crystal that really has none."], "caution": "Some of these results are doubtful; see the notes after them.", "structure": {"cell": {"a": 6.95, "b": 7.613, "c": 9.761, "alpha": 101.11, "beta": 103.01, "gamma": 115.61}, "sites": [["Na", "2i", 0.1608, 0.256, 0.4778], ["Na", "2i", 0.2422, 0.7757, 0.9206], ["Ni", "2i", 0.2459, 0.1863, 0.0765], ["Si", "2i", 0.1056, 0.8593, 0.2397], ["Si", "2i", 0.2592, 0.5584, 0.3035], ["Si", "2i", 0.3111, 0.1195, 0.7491], ["Si", "2i", 0.4104, 0.7882, 0.6396], ["O", "2i", 0.0672, 0.8917, 0.081], ["O", "2i", 0.0772, 0.1286, 0.6838], ["O", "2i", 0.0886, 0.6358, 0.2267], ["O", "2i", 0.1533, 0.3183, 0.2292], ["O", "2i", 0.2483, 0.8946, 0.6386], ["O", "2i", 0.2881, 0.5999, 0.4807], ["O", "2i", 0.3483, 0.04, 0.3655], ["O", "2i", 0.3835, 0.1387, 0.9188], ["O", "2i", 0.4441, 0.7124, 0.7775], ["O", "2i", 0.4903, 0.2986, 0.702]], "relaxed_in": "r²SCAN+U (U = 2.4 eV on Ni)", "starting_structure": "a calculated one from the Materials Project"}, "values": {"sites": {"Na1": {"Vzz_1e21_V_per_m2": -0.62, "asymmetry": 0.99, "isotope": "23Na", "quadrupole_coupling_size_MHz": 1.56, "highest_NQR_line_MHz": 0.897}, "Na2": {"Vzz_1e21_V_per_m2": -1.65, "asymmetry": 0.53, "Vzz_axis": "at 23° to its shortest bond (to O)", "isotope": "23Na", "quadrupole_coupling_size_MHz": 4.14, "highest_NQR_line_MHz": 2.17}, "Ni": {"Vzz_1e21_V_per_m2": 8.58, "asymmetry": 0.16, "isotope": "61Ni", "quadrupole_coupling_size_MHz": 33.6, "highest_NQR_line_MHz": 16.9}, "Si1": {"Vzz_1e21_V_per_m2": -2.5, "asymmetry": 0.31}, "Si2": {"Vzz_1e21_V_per_m2": -3.89, "asymmetry": 0.08}, "Si3": {"Vzz_1e21_V_per_m2": -3.82, "asymmetry": 0.14}, "Si4": {"Vzz_1e21_V_per_m2": -3.92, "asymmetry": 0.19}, "O1": {"Vzz_1e21_V_per_m2": -4.87, "asymmetry": 0.79, "isotope": "17O", "quadrupole_coupling_size_MHz": 3.02, "highest_NQR_line_MHz": 0.826}, "O2": {"Vzz_1e21_V_per_m2": 7.26, "asymmetry": 0.5, "isotope": "17O", "quadrupole_coupling_size_MHz": 4.5, "highest_NQR_line_MHz": 1.29}, "O3": {"Vzz_1e21_V_per_m2": 8.07, "asymmetry": 0.34, "isotope": "17O", "quadrupole_coupling_size_MHz": 5.0, "highest_NQR_line_MHz": 1.47}, "O4": {"Vzz_1e21_V_per_m2": 4.79, "asymmetry": 0.75, "isotope": "17O", "quadrupole_coupling_size_MHz": 2.97, "highest_NQR_line_MHz": 0.817}, "O5": {"Vzz_1e21_V_per_m2": 7.53, "asymmetry": 0.7, "isotope": "17O", "quadrupole_coupling_size_MHz": 4.66, "highest_NQR_line_MHz": 1.3}, "O6": {"Vzz_1e21_V_per_m2": 8.12, "asymmetry": 0.23, "isotope": "17O", "quadrupole_coupling_size_MHz": 5.02, "highest_NQR_line_MHz": 1.49}, "O7": {"Vzz_1e21_V_per_m2": 7.77, "asymmetry": 0.33, "isotope": "17O", "quadrupole_coupling_size_MHz": 4.81, "highest_NQR_line_MHz": 1.41}, "O8": {"Vzz_1e21_V_per_m2": 5.14, "asymmetry": 0.52, "isotope": "17O", "quadrupole_coupling_size_MHz": 3.18, "highest_NQR_line_MHz": 0.911}, "O9": {"Vzz_1e21_V_per_m2": 5.1, "asymmetry": 0.66, "isotope": "17O", "quadrupole_coupling_size_MHz": 3.15, "highest_NQR_line_MHz": 0.883}, "O10": {"Vzz_1e21_V_per_m2": 9.0, "asymmetry": 0.24, "isotope": "17O", "quadrupole_coupling_size_MHz": 5.57, "highest_NQR_line_MHz": 1.65}}}, "ground_state": {"method": "r²SCAN+U", "program": "our DFT code", "energy_above_hull_meV_per_atom": 7, "magnetic_order": "ferromagnetic", "kind_of_order_is_decided_in_this_method": false}, "notes_on_the_results": {"notes": ["Where the asymmetry is near 1, Vzz's sign and axis say little.", "The remaining notes are on the crystal's structure and ground state.", "The magnetic order is undecided, since the lowest states are too close to rank with confidence.", "The gap depends on the order: in r²SCAN+U and on the same k-points, another state, with opposed spins and no net moment, has a gap that is 0.07 eV wider."]}, "run_times": {"this_property": ["Our DFT code, r²SCAN+U single point with electric field gradients (34 atoms, 96 k-points, spin-polarised): 93 s on 16 vCPUs (AMD EPYC)."]}}